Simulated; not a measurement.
{"formula": "C24H24B2O6", "space_group": "P-1", "property": "electric field gradients and quadrupole couplings", "method": {"name": "r²SCAN+rVV10", "program": "dft", "known_error": "In our tests on 74 crystals, 83 quadrupole couplings of various elements lay typically 10% from the measured ones, and within 25% four times in five, though small ones can be far off."}, "notes": ["The gradients are for atoms at rest. Vzz is the tensor's principal value of largest size. A coupling is the size of eQVzz/h, for the isotope's tabulated quadrupole moment Q (Stone, IAEA, INDC(NDS)-0833, 2021). A site's number counts its element's sites in the structure's order.", "Our tests had no ²H. Where water or a CH₃, NH₃ or NH₄ group turns, a measured coupling is an average, and can be far smaller.", "The remaining notes are on the crystal's structure and ground state.", "In a crystal of molecules, the gap in r²SCAN+rVV10 was typically 35 to 45% narrower than by G₀W₀ in our tests."], "caution": "Some of these results are doubtful; see the notes after them.", "values": {"sites": {"C1": {"Vzz_1e21_V_per_m2": -3.66, "asymmetry": 0.06}, "C2": {"Vzz_1e21_V_per_m2": 2.59, "asymmetry": 0.46}, "C3": {"Vzz_1e21_V_per_m2": -2.98, "asymmetry": 0.93}, "C4": {"Vzz_1e21_V_per_m2": 0.62, "asymmetry": 0.77}, "C5": {"Vzz_1e21_V_per_m2": -2.96, "asymmetry": 0.94}, "C6": {"Vzz_1e21_V_per_m2": 3.47, "asymmetry": 0.08}, "C7": {"Vzz_1e21_V_per_m2": 4.5, "asymmetry": 0.09}, "C8": {"Vzz_1e21_V_per_m2": 1.87, "asymmetry": 0.38}, "C9": {"Vzz_1e21_V_per_m2": 1.95, "asymmetry": 0.43}, "C10": {"Vzz_1e21_V_per_m2": 3.26, "asymmetry": 0.1}, "C11": {"Vzz_1e21_V_per_m2": 1.6, "asymmetry": 0.36}, "C12": {"Vzz_1e21_V_per_m2": 0.58, "asymmetry": 0.38}, "H1": {"Vzz_1e21_V_per_m2": 2.79, "asymmetry": 0.02, "isotope": "2H", "quadrupole_coupling_size_MHz": 0.193, "highest_NQR_line_MHz": 0.146}, "H2": {"Vzz_1e21_V_per_m2": 2.78, "asymmetry": 0.03, "isotope": "2H", "quadrupole_coupling_size_MHz": 0.192, "highest_NQR_line_MHz": 0.146}, "H3": {"Vzz_1e21_V_per_m2": 2.83, "asymmetry": 0.03, "isotope": "2H", "quadrupole_coupling_size_MHz": 0.195, "highest_NQR_line_MHz": 0.148}, "H4": {"Vzz_1e21_V_per_m2": 2.74, "asymmetry": 0.03, "isotope": "2H", "quadrupole_coupling_size_MHz": 0.189, "highest_NQR_line_MHz": 0.144}, "H5": {"Vzz_1e21_V_per_m2": 2.64, "asymmetry": 0.07, "isotope": "2H", "quadrupole_coupling_size_MHz": 0.183, "highest_NQR_line_MHz": 0.14}, "H6": {"Vzz_1e21_V_per_m2": 2.86, "asymmetry": 0.05, "isotope": "2H", "quadrupole_coupling_size_MHz": 0.198, "highest_NQR_line_MHz": 0.151}, "H7": {"Vzz_1e21_V_per_m2": 2.94, "asymmetry": 0.07, "isotope": "2H", "quadrupole_coupling_size_MHz": 0.203, "highest_NQR_line_MHz": 0.156}, "H8": {"Vzz_1e21_V_per_m2": 2.9, "asymmetry": 0.07, "isotope": "2H", "quadrupole_coupling_size_MHz": 0.2, "highest_NQR_line_MHz": 0.154}, "H9": {"Vzz_1e21_V_per_m2": 2.86, "asymmetry": 0.06, "isotope": "2H", "quadrupole_coupling_size_MHz": 0.197, "highest_NQR_line_MHz": 0.151}, "H10": {"Vzz_1e21_V_per_m2": 2.84, "asymmetry": 0.04, "isotope": "2H", "quadrupole_coupling_size_MHz": 0.196, "highest_NQR_line_MHz": 0.149}, "H11": {"Vzz_1e21_V_per_m2": 2.88, "asymmetry": 0.07, "isotope": "2H", "quadrupole_coupling_size_MHz": 0.199, "highest_NQR_line_MHz": 0.153}, "H12": {"Vzz_1e21_V_per_m2": 2.8, "asymmetry": 0.03, "isotope": "2H", "quadrupole_coupling_size_MHz": 0.194, "highest_NQR_line_MHz": 0.147}, "B": {"Vzz_1e21_V_per_m2": 2.55, "asymmetry": 0.92, "Vzz_axis": "at 90° to its shortest bond (to O)", "isotope": "11B", "quadrupole_coupling_size_MHz": 2.51, "highest_NQR_line_MHz": 1.42}, "O1": {"Vzz_1e21_V_per_m2": 16.7, "asymmetry": 0.64, "isotope": "17O", "quadrupole_coupling_size_MHz": 10.3, "highest_NQR_line_MHz": 2.9}, "O2": {"Vzz_1e21_V_per_m2": 12.9, "asymmetry": 0.06, "isotope": "17O", "quadrupole_coupling_size_MHz": 8.01, "highest_NQR_line_MHz": 2.4}, "O3": {"Vzz_1e21_V_per_m2": 13.1, "asymmetry": 0.05, "isotope": "17O", "quadrupole_coupling_size_MHz": 8.14, "highest_NQR_line_MHz": 2.44}}}, "structure": {"cell": {"a": 5.811, "b": 6.019, "c": 15.267, "alpha": 81.56, "beta": 88.64, "gamma": 69.23}, "sites": [["C", "2i", 0.0053, 0.4147, 0.2927], ["C", "2i", 0.0185, 0.0797, 0.1797], ["C", "2i", 0.1194, 0.3005, 0.9639], ["C", "2i", 0.1192, 0.0881, 0.5835], ["C", "2i", 0.1335, 0.5804, 0.0503], ["C", "2i", 0.2007, 0.7358, 0.8062], ["C", "2i", 0.2043, 0.2508, 0.6302], ["C", "2i", 0.2099, 0.5683, 0.7514], ["C", "2i", 0.229, 0.2377, 0.2765], ["C", "2i", 0.2345, 0.075, 0.2207], ["C", "2i", 0.2649, 0.3751, 0.0146], ["C", "2i", 0.375, 0.3469, 0.573], ["H", "2i", -0.0108, 0.0263, 0.6231], ["H", "2i", 0.0321, 0.1835, 0.5195], ["H", "2i", 0.277, 0.9316, 0.5714], ["H", "2i", 0.2886, 0.4264, 0.5075], ["H", "2i", 0.293, 0.1544, 0.6941], ["H", "2i", 0.3709, 0.7216, 0.8382], ["H", "2i", 0.385, 0.4308, 0.7426], ["H", "2i", 0.3953, 0.2334, 0.3086], ["H", "2i", 0.4095, 0.9423, 0.2071], ["H", "2i", 0.4234, 0.4809, 0.6014], ["H", "2i", 0.4607, 0.2792, 0.0251], ["H", "2i", 0.454, 0.801, 0.4349], ["B", "2i", 0.0179, 0.8935, 0.1217], ["O", "2i", 0.0179, 0.5574, 0.3516], ["O", "2i", 0.1943, 0.104, 0.9201], ["O", "2i", 0.2218, 0.6993, 0.1039]], "relaxed_in": "r²SCAN+rVV10", "starting_structure": "a measured one from the Crystallography Open Database"}, "ground_state": {"method": "r²SCAN+rVV10", "program": "dft", "energy_above_hull_meV_per_atom": 208, "magnetic_order": "none"}, "notes_on_the_results": {"notes": ["By Löwdin's projections, B's p orbital along the axis of Vzz holds 0.52 electrons, and the two across it 0.64 each on average. These counts move charge from anions to cations, so they compare only between sites with like neighbours, and to about 0.03 electron. In our tests an imbalance of under 0.2 electron followed the gradient poorly.", "Where the asymmetry is near 1, Vzz's sign and axis say little.", "The remaining notes are on the crystal's structure and ground state.", "Its volume ends 5% smaller than in the measured structure from which it began. The calculation leaves out thermal and zero-point expansion."]}, "run_times": {"this_property": ["r²SCAN+rVV10 single point with electric field gradients (56 atoms, 84 k-points): 32 s on 16 vCPUs (Intel Xeon).", "r²SCAN+rVV10 single point (56 atoms, 84 k-points): 30 s on 16 vCPUs (Intel Xeon).", "Together these used 17 vCPU-minutes."]}}